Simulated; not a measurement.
{"formula": "Pt3Al", "space_group": "I4/mcm", "property": "relaxed structure and formation energy", "method": {"name": "r²SCAN", "program": "our DFT code", "known_error": "On alloys and other crystals with few anions or none in our tests, it missed measured formation enthalpies by 0.05 eV per atom and volumes by 1.5% on average."}, "notes": ["A learned potential took the relaxation's first steps, and DFT finished it. No distortion of lower symmetry was looked for, except any that an order of spins or orbitals brings, so the crystal may be unstable against one.", "The values with spin–orbit coupling rest on a further run, with no atom moved. All the others leave it out. In our tests on six compounds, our DFT code and VASP differed by 0.01 eV per atom on average in the coupling's effect on the formation energy.", "The hull is built from a list of measured and predicted phases of these elements, in the same method. Most of those were relaxed by a learned potential and then loosely by DFT, which in a few left the potential's cell as it was.", "In our tests the cohesive energies of 22 transition metals missed by 0.4 eV per atom on average, and a compound carries its elements' errors in proportion.", "The states at the Fermi level are averaged over about 0.1 eV.", "A label such as Pt1 counts that element's sites, in the structure's order.", "The formation energy is relative to fcc Pt and fcc Al."], "values": {"formation_energy_eV_per_atom": -0.732, "energy_above_hull_meV_per_atom": 0, "cohesive_energy_eV_per_atom": 5.89, "band_gap_eV": 0.0, "states_at_fermi_level_per_eV_per_atom": 0.48, "unenhanced_sommerfeld_coefficient_mJ_per_K2_per_mol_of_atoms": 1.13, "density_g_per_cm3": 17.23, "volume_Å3_per_atom": 14.75, "magnetic_order": "none", "formation_energy_with_spin_orbit_eV_per_atom": -0.7, "band_gap_with_spin_orbit_eV": 0.0, "states_at_fermi_level_with_spin_orbit_per_eV_per_atom": 0.51, "dimensions_of_bonding": 3, "is_polar": false, "nearest_neighbours_Å": {"Pt–Al": 2.55}, "neighbours": {"Pt1": "4 Al at 2.73 Å and 8 Pt at 2.78 Å [cuboctahedron]", "Pt2": "4 Al (2 at 2.55 and 2 at 2.99 Å) and 8 Pt (4 at 2.77 and 4 at 2.78 Å)", "Al": "12 Pt (4 at 2.55, 4 at 2.73 and 4 at 2.99 Å) [cuboctahedron]"}, "shortest_distances_of_other_pairs_Å": {"Al–Al": 3.87}, "lowest_mixture_of_other_formulas": [{"formula": "Pt11Al5", "space_group": "P2/m", "share_of_atoms": 0.571, "formation_energy_eV_per_atom": -0.857, "structure_is_by_analogy": true}, {"formula": "Pt5Al", "space_group": "Pnma", "share_of_atoms": 0.429, "formation_energy_eV_per_atom": -0.49, "structure_is_by_analogy": true}], "energy_above_that_mixture_meV_per_atom": -32}, "measured": ["Measured on Pt3Al (phase not stated): density 17.453 g/cm³ (X-ray).", "Measured on AlPt3 (P4/mbm): formation enthalpy -280 kJ/mol (quoted from the de Boer 1988 and Pretorius 1991 compilations).", "Measured on AlPt3 (P4/mbm): formation enthalpy -280 kJ/mol, or -0.7255 eV/atom (quoted from the de Boer 1988 and Pretorius 1991 compilations)."], "structure": {"cell": {"a": 5.469, "c": 7.894}, "sites": [["Pt", "4a", 0, 0, 0.25], ["Pt", "8h", 0.209, 0.709, 0], ["Al", "4b", 0, 0.5, 0.25]], "relaxed_in": "r²SCAN", "before_relaxation": {"source": "a calculated one from the Materials Project", "space_group": "I4/mcm", "cell": {"a": 5.529, "c": 7.906}, "sites": [["Pt", "4a", 0, 0, 0.25], ["Pt", "8h", 0.2201, 0.7201, 0], ["Al", "4b", 0, 0.5, 0.25]]}}, "notes_on_the_results": {"notes": ["Another structure of this formula, one from the Materials Project in space group P4/mbm, lies 4 meV per atom below the crystal, which counts as a tie, and has nearly the same volume.", "The relaxed crystal is itself among the listed phases, one from the Materials Project, and the Materials Project or the COD lists a sample in its space group.", "No lower state came from starting with parallel spins."]}, "run_times": {"relaxation_and_ground_state": ["The learned potential PET-MAD, first guess at the structure, which DFT may not use (8 atoms): 15 s on 4 vCPUs (AMD EPYC).", "Our DFT code, r²SCAN single point, 5 runs (8 atoms): from 4 s (7×7×7 k-mesh, light settings) to 23 s (7×7×7 k-mesh, spin-polarised, light settings) on 4 vCPUs (AMD EPYC), summing to 64 s.", "Our DFT code, r²SCAN relaxation (8 atoms, 7×7×7 k-mesh, 7 steps): 27 s on 4 vCPUs (AMD EPYC).", "Our DFT code, r²SCAN single point with band energies (8 atoms, 7×7×7 k-mesh, bands at 163 k-points): 19 s on 4 vCPUs (AMD EPYC).", "Our DFT code, r²SCAN single point with density of states (8 atoms, 6×6×6 k-mesh, 12×12×12 k-mesh for the density of states): 10 s on 4 vCPUs (AMD EPYC).", "Our DFT code, r²SCAN+SOC single point with density of states (8 atoms, 6×6×6 k-mesh, 12×12×12 k-mesh for the density of states): 30 s on 16 vCPUs (AMD EPYC).", "Together these used 17 vCPU-minutes."]}}